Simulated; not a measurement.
{"title": "The resistivity that dilute P adds to Ag", "method": "Plane-wave PAW DFT in our DFT code, at 570 eV with a Fermi–Dirac smearing of 0.1 eV. In a small cell of 64 sites, r²SCAN relaxed each defect from one or more shaken starts with no symmetry, and the lowest end was searched for lower electronic and magnetic states in each functional but LAK, which is run without spin, and only where r²SCAN finds no moment. A moment that gains under 0.01 eV is dropped. That form, and up to two within 0.2 eV of it, were then relaxed with their symmetry held in a large cell of 216 sites at the crystal's own lattice, which chose between them. The resistivity is that of a lone defect in the infinite metal, to all orders in the large cell's self-consistent potential (on 3×3×3 k-points), and is averaged over its equivalent sites and orientations. One at.% is one defect for each 100 of the crystal's atoms. PBEsol, RPBE and LAK take the same structure, scaled to their own volume of the crystal. It's the cold, dilute limit, with no phonons, clusters or Kondo effect, and with no spin–orbit coupling unless that is named.", "our tests": "In our r²SCAN tests on about ten symmetric defects in six good metals, a denser mesh or a smearing of 0.04 eV changed the resistivity by at most 2%, and a cell of half the size by at most 4% (or 5% for one very weak scatterer). On 28 impurities' places, about twice as many fresh starts of the same kinds found nothing lower by more than about 0.01 eV, but other kinds of start often did. The functionals' spread is no bound on the error. Every guest between the sites also had a separate search, which began with it in a host atom's place. That found a lower form for about one in twelve, all in compounds, and their records give that form or tell of it. About half of all the guests between the sites also had a wider search in VASP, which led to a form lower than ours for about 4% of them, so some of the rest probably have one too. Where H, B, C, N, O, F, P, S, Cl or Ar stands for a host atom, it was also searched from farther off that site. That found a lower form or pair at about one site in five, as their records say. Other guests had that search only in a few roomy hosts. About 600 of the searched sites also had a wider search in VASP, which led to a still lower form or pair at about 4% of them, so some of the rest probably have one too.", "lab check": "This method passed its lab check on elemental metals. The main method differed from the measured residual resistivities of 67 solutes and vacancies, in 12 elemental metals, by 30% on average, where our limit for passing is 35%. The 6 vacancies were off by a factor of 1.6 on average (5 too high), and the 12 solutes in cobalt by a factor of 1.6 on average (11 too low). The worst was a magnetic solute, too low by a factor of 4.9 in r²SCAN, but within a quarter in three other functionals. The main method differed from 6 less certain values, among them Ru's only two, by a factor of 2.3 on average. We found no measurement for Rh, Ir or a compound.", "host": {"formula": "Ag", "structure": "fcc", "space group": "Fm-3m (225)", "a, b and c in r²SCAN, Å": [4.105, 4.105, 4.105]}, "defects": [{"defect": "P between the sites", "the added resistivity in the dilute limit, in µΩ·cm per at.%, as a mean over directions": {"r²SCAN": 10.4, "PBEsol": 10.1, "RPBE": 10.4, "LAK": 10.6}, "the methods' range, as % of their mean": 5, "that resistivity from the small cell, in r²SCAN": {"relaxed": 10.4}, "the relaxed defect, in r²SCAN": {"nearest atoms' distances from it, Å (and those of their sites in the perfect crystal)": ["6 Ag at 2.38 (2.05)"], "largest move of a host atom, Å": 0.33, "swelling of the crystal at a fixed number of sites, Å³, from the stress": 29.1, "Bader charge, e": -0.31}, "search": {"starts": 4, "of which ended in this form": 4}}, {"defect": "P on the Ag site", "the added resistivity in the dilute limit, in µΩ·cm per at.%, as a mean over directions": {"r²SCAN": 8.7, "PBEsol": 8.62, "RPBE": 8.86, "LAK": 8.92}, "the methods' range, as % of their mean": 3, "that resistivity from the small cell, in r²SCAN": {"relaxed": 8.69, "with the host's atoms left on their sites": 8.65}, "the relaxed defect, in r²SCAN": {"nearest atoms' distances from it, Å (and those of their sites in the perfect crystal)": ["12 Ag at 2.89 (2.90)"], "largest move of a host atom, Å": 0.02, "swelling of the crystal at a fixed number of sites, Å³, from the stress": -1.1, "Bader charge, e": -0.48}, "search": {"starts": 2, "of which ended in this form": 2}}], "where it sits": {"about": "Each place's energy over the lowest one's, in eV, with any host atom that it replaces returned to the crystal. Vibrations are left out, and this doesn't say how much dissolves.", "between the sites": {"r²SCAN": 1.25, "PBEsol": 1.46, "RPBE": 0.9}, "on the Ag site": {"r²SCAN": 0.0, "PBEsol": 0.0, "RPBE": 0.0}}, "series": ["The resistivity of P between the sites in conductors for wiring", "The resistivity of foreign atoms between the sites of Ag", "The resistivity of P in place of an atom in conductors for wiring", "The resistivity of foreign atoms on the Ag site of Ag"], "structures, in r²SCAN": {"crystal": {"primitive vectors, Å": [[0.0, 2.0523, 2.0523], [2.0523, 0.0, 2.0523], [2.0523, 2.0523, 0.0]], "atoms, Å": ["Ag 0 0 0"], "supercell, in primitive vectors": [[6, 0, 0], [0, 6, 0], [0, 0, 6]]}, "P between the sites": {"place in the crystal, Å": [2.052, 2.052, 2.052], "nearest atoms, from there": ["P 0 0 0", "Ag 0 0 -2.385", "Ag 0 -2.385 0", "Ag 2.385 0 0", "Ag -2.385 0 0", "Ag 0 2.385 0", "Ag 0 0 2.385", "Ag -2.067 -2.067 -2.067", "Ag 2.067 2.067 -2.067", "Ag 2.067 -2.067 2.067", "Ag 2.067 2.067 2.067", "Ag -2.067 -2.067 2.067", "Ag -2.067 2.067 -2.067", "Ag -2.067 2.067 2.067", "Ag 2.067 -2.067 -2.067"]}, "P on the Ag site": {"place in the crystal, Å": [0.0, 0.0, 0.0], "nearest atoms, from there": ["P 0 0 0", "Ag 2.046 2.046 0", "Ag -2.046 -2.046 0", "Ag 2.046 0 2.046", "Ag 0 -2.046 2.046", "Ag -2.046 0 -2.046", "Ag 0 2.046 -2.046", "Ag 0 2.046 2.046", "Ag -2.046 0 2.046", "Ag -2.046 2.046 0", "Ag 0 -2.046 -2.046", "Ag 2.046 0 -2.046", "Ag 2.046 -2.046 0", "Ag 0 0 4.127", "Ag 0 4.127 0", "Ag -4.127 0 0", "Ag 4.127 0 0", "Ag 0 -4.127 0", "Ag 0 0 -4.127"]}}, "run_times": ["r²SCAN relaxation of the perfect crystal in our DFT code (1 atoms): 7 s on 8 vCPUs (AMD EPYC).", "r²SCAN relaxations from several starts, without symmetry, in our DFT code, 2 runs (64 to 65 atoms): 854 to 1,033 s each on 16 vCPUs (AMD EPYC, Intel Xeon 6975P-C).", "r²SCAN search for lower electronic states in our DFT code, 2 runs (64 to 65 atoms): 487 to 907 s each on 16 vCPUs (Intel Xeon 6975P-C).", "PBEsol stresses of the perfect crystal, for its volume, in our DFT code (1 atoms): 8 s on 8 vCPUs (AMD EPYC).", "PBEsol search for lower electronic states in our DFT code, 2 runs (64 to 65 atoms): 155 to 434 s each on 16 vCPUs (AMD EPYC 9755, Intel Xeon 6975P-C).", "RPBE stresses of the perfect crystal, for its volume, in our DFT code (1 atoms): 8 s on 8 vCPUs (AMD EPYC).", "RPBE search for lower electronic states in our DFT code, 2 runs (64 to 65 atoms): 398 to 438 s each on 16 vCPUs (Intel Xeon, Intel Xeon 6975P-C).", "r²SCAN relaxation in our DFT code, 2 runs (216 to 217 atoms): 121 to 146 s each on 16 vCPUs (AMD EPYC, AMD EPYC 9R45).", "r²SCAN residual resistivity in our DFT code, 5 runs (64 to 217 atoms): 52 to 1,419 s each on 16 vCPUs (AMD EPYC 9755, Intel Xeon, Intel Xeon 6975P-C).", "PBEsol residual resistivity in our DFT code, 2 runs (216 to 217 atoms): 256 to 642 s each on 16 vCPUs (AMD EPYC, Intel Xeon).", "RPBE residual resistivity in our DFT code, 2 runs (216 to 217 atoms): 295 to 664 s each on 16 vCPUs (AMD EPYC, Intel Xeon).", "LAK stresses of the perfect crystal, for its volume, in our DFT code (1 atoms): 7 s on 8 vCPUs (AMD EPYC).", "LAK residual resistivity in our DFT code, 2 runs (216 to 217 atoms): 333 to 794 s each on 16 vCPUs (AMD EPYC, Intel Xeon).", "r²SCAN single point on the perfect supercell in our DFT code, 2 runs (64 to 216 atoms): 25 to 30 s each on 16 vCPUs (AMD EPYC, Intel Xeon).", "PBEsol single point on the perfect supercell in our DFT code (216 atoms): 34 s on 16 vCPUs (AMD EPYC).", "RPBE single point on the perfect supercell in our DFT code (216 atoms): 40 s on 16 vCPUs (AMD EPYC).", "r²SCAN stresses of the perfect crystal, for its volume, in our DFT code (1 atoms): 6 s on 8 vCPUs (AMD EPYC)."]}